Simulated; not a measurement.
{"formula": "La4Se5S", "space_group": "Immm", "property": "Bader charges", "method": {"name": "r²SCAN+rVV10, with Bader's analysis of the density", "program": "our DFT code", "known_error": "In our tests on over 100 crystals, our DFT code's and VASP's mean charges of an element differed by 0.01 e in the median, and by about 0.3 e at most, in perchlorates, where our DFT code's match a calculation with all the electrons."}, "notes": ["A Bader charge is not an oxidation state: in a salt it's usually smaller, and in an alloy it also counts how the atoms share the space.", "Our own script averages the atoms' charges, and gives any maximum of the density on a bond between two like atoms of a non-metal or metalloid to those atoms."], "caution": "The crystal's structure or ground state is in some doubt; see the notes after the results.", "structure": {"cell": {"a": 4.348, "b": 8.082, "c": 17.725}, "sites": [["La", "4g", 0, 0.252, 0], ["La", "4i", 0, 0, 0.2894], ["Se", "2b", 0, 0.5, 0.5], ["Se", "8l", 0, 0.2596, 0.1653], ["S", "2c", 0.5, 0.5, 0]], "relaxed_in": "r²SCAN+rVV10", "starting_structure": "a calculated one from the Alexandria database"}, "values": {"mean_charges_e": {"La": 1.87, "Se": -1.23, "S": -1.35}, "mean_basin_volumes_Å3": {"La": 22.4, "Se": 37.8, "S": 32.4}}, "ground_state": {"method": "r²SCAN+rVV10", "program": "our DFT code", "energy_above_hull_meV_per_atom": 116, "magnetic_order": "none"}, "notes_on_the_results": {"notes": ["The remaining notes are on the crystal's structure and ground state.", "At its size, the gap in r²SCAN+rVV10 is typically 20 to 40% too narrow, by our tests, and can be under half the real one."]}, "run_times": {"this_property": ["Our DFT code, r²SCAN+rVV10 single point with Bader charges (10 atoms, 135 k-points): 33 s on 4 vCPUs (AMD EPYC)."]}}